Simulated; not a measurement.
{"formula": "YAg2O4", "space_group": "C2/c", "property": "relaxed structure and formation energy", "method": {"name": "r²SCAN", "program": "dft", "known_error": "On oxides and halides in our tests, it missed measured formation enthalpies by 0.07 eV per atom and volumes by 1% on average. Its competing phases and elements may have used any of our builds. Put on one zero, their energies agreed within 0.13 meV per atom in nine of ten, but about one magnetic run in fifty ended in another state."}, "notes": ["A learned potential took the relaxation's first steps, and DFT finished it. No distortion of lower symmetry was looked for, except any that an order of spins or orbitals brings, so the crystal may be unstable against one.", "The hull is built from a list of measured and predicted phases of these elements, in the same method. Most of those were relaxed by a learned potential and then loosely by DFT, which in a few left the potential's cell as it was.", "In our tests the cohesive energies of 22 transition metals missed by 0.4 eV per atom on average, and a compound carries its elements' errors in proportion.", "A label such as Ag1 counts that element's sites, in the structure's order.", "The formation energy is relative to fcc Ag, hcp Y (ferromagnetic in r²SCAN, unlike the real metal; the moments lower that metal by about 40 meV per Y atom) and O₂ molecules.", "Our list of phases has no other structure of this formula, so none was compared.", "Its gap is called direct or indirect in the zone of the magnetic cell, which is twice as large as the crystal's primitive cell and folds its bands.", "r²SCAN can choose the wrong magnetic order, or give one to a crystal that really has none."], "caution": "Some of these results are doubtful; see the notes after them.", "values": {"formation_energy_eV_per_atom": -1.505, "energy_above_hull_meV_per_atom": 0, "cohesive_energy_eV_per_atom": 4.54, "band_gap_eV": 0.48, "gap_is_direct": false, "least_direct_gap_eV": 0.57, "density_g_per_cm3": 6.96, "volume_Å3_per_atom": 12.57, "magnetic_order": "antiferromagnetic", "kind_of_order_is_decided_in_this_method": true, "net_moment_μB_per_formula_unit": 0.0, "dimensions_of_bonding": 3, "is_polar": false, "nearest_neighbours_Å": {"Ag–O": 2.0, "Y–O": 2.37}, "neighbours": {"Ag1": "4 O (2 at 2.14 and 2 at 2.15 Å) and 2 Ag at 2.93 Å [AgO₄ square, angles 79 to 101°]", "Ag2": "4 O (2 at 2.00 and 2 at 2.02 Å) and 2 Ag at 2.99 Å [AgO₄ square, angles 83 to 97°]", "Y": "8 O at 2.37 to 2.43 Å", "O1": "2 Ag at 2.00 and 2.15 Å (103° apart) and 2 Y at 2.38 and 2.41 Å", "O2": "2 Ag at 2.02 and 2.14 Å (105° apart) and 2 Y at 2.37 and 2.43 Å"}, "shortest_distances_of_other_pairs_Å": {"Ag–Y": 3.46, "Y–Y": 3.86}, "lowest_mixture_of_other_formulas": [{"formula": "AgO", "space_group": "P2_1/c", "share_of_atoms": 0.476, "formation_energy_eV_per_atom": -0.156, "structure_is_from": "the Materials Project"}, {"formula": "Y3AgO6", "space_group": "P-1", "share_of_atoms": 0.476, "formation_energy_eV_per_atom": -2.956, "structure_is_by_analogy": true}, {"formula": "O2", "space_group": "C2/m", "share_of_atoms": 0.048, "formation_energy_eV_per_atom": -0.028, "structure_is_from": "the Materials Project"}], "energy_above_that_mixture_meV_per_atom": -22}, "structure": {"cell": {"a": 8.176, "b": 10.045, "c": 5.866, "beta": 133.07}, "sites": [["Ag", "4a", 0, 0, 0], ["Ag", "4c", 0.25, 0.25, 0], ["Y", "4e", 0, 0.3751, 0.25], ["O", "8f", 0.1686, 0.1838, 0.2335], ["O", "8f", 0.1842, 0.4288, 0.0798]], "relaxed_in": "r²SCAN", "before_relaxation": {"source": "a calculated one from the Open Quantum Materials Database", "space_group": "C2/c", "cell": {"a": 8.259, "b": 10.109, "c": 5.887, "beta": 134.24}, "sites": [["Ag", "4a", 0, 0, 0], ["Ag", "4c", 0.25, 0.25, 0], ["Y", "4e", 0, 0.3751, 0.25], ["O", "8f", 0.1606, 0.1829, 0.2302], ["O", "8f", 0.1812, 0.4315, 0.0821]]}}, "notes_on_the_results": {"notes": ["Through its 4 O, each Ag shares edges with 2 Y, and corners with 4 Ag (Ag–O–Ag 103 to 105°) and 4 Y. Through its 8 O, Y shares edges with 4 Ag and 4 Y, and corners with 8 Ag.", "The relaxed crystal is itself among the listed phases, one built by analogy with a form of YCu₂O₄.", "Without a U, the gap in r²SCAN of a compound with moments on an open d shell can be several times too narrow."]}, "run_times": {"relaxation_and_ground_state": ["The learned potential PET-MAD, first guess at the structure, which DFT may not use (14 atoms): 14 s on 4 vCPUs (AMD EPYC).", "r²SCAN single point, 2 runs (14 atoms): 12 s (5×5×5 k-mesh, light settings) and 14 s (60 k-points, spin-polarised) on 4 vCPUs (AMD EPYC).", "r²SCAN single point, 13 runs (spin-polarised): from 7 s (14 atoms, 128 k-points, light settings) to 56 s (28 atoms, 270 k-points) on 16 vCPUs (AMD EPYC), summing to 4.5 min.", "r²SCAN relaxation, 2 runs (spin-polarised): 32 s (14 atoms, 224 k-points, 9 steps) and 2.0 min (28 atoms, 270 k-points, 7 steps) on 16 vCPUs (AMD EPYC).", "r²SCAN single point with band energies, 3 runs (28 atoms, 270 k-points, spin-polarised): from 74 s (bands at 10 k-points) to 79 s (bands at 36 k-points) on 16 vCPUs (AMD EPYC), summing to 3.8 min.", "Together these used 3.0 vCPU-hours."]}}